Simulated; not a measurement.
{"film": "amorphous In–Ga–Zn oxide (In:Ga:Zn = 2:1:2)", "defect": "a proton", "series": "Protons in whole cells of amorphous In–Ga–Zn oxides, from film to film", "method": "Plane-wave PAW DFT in our DFT code, at the one k-point (¼, ¼, ¼) and at the film's own fixed lattice. r²SCAN found the structures, with the middle of a smooth cutoff at 330 eV in the searches and then at 540 eV. HSE06, DD-PBE0 and HISS are single points at those structures, at 510 eV. DD-PBE0 has 1/ε∞ = 0.265 of exact exchange, by the film's calculated ε∞, and HISS is a double range-separated hybrid. An even number of electrons was relaxed without spin, and then tested for a lower magnetic state in r²SCAN, but not in the hybrids. \"HSE06, relaxed\" has each structure converged again in HSE06. The search alone was at the k-point (½, ½, ½). A site is named by the metals about its O in the perfect film. The proton was relaxed from three starts on every O, and from more on the lower ones, with no anneal of the film. The hydride was relaxed in holes throughout the cell, and again about the lowest. A minimum or a hop wasn't kept if its atoms that move over 0.5 Å are 20 or more, and form a chain across the cell, and so join their own images. A glass can relax for good when it's disturbed. So at low or limiting minima the defect was undone and the film relaxed, and any gain of over 0.05 eV was added back there, and at each minimum that is nearer to that film than to the first. That test can miss a gain, so a low site may still owe some of its depth to one. It can also find a gain that a form hadn't taken, which puts that form too high. At −1, H was also searched throughout the cell as a hydroxyl beside two electrons that metals trap, mostly by drawing two metals together as the O between them made way. That search was at (¼, ¼, ¼), and passed over any form whose undoing left the glass itself lower. Each such form has its own correction for images. It had no hops, so how fast it arises is unknown. Hops between those minima were then tried in rounds, the likeliest to carry the flow first, by nudged elastic bands or from guessed saddles, and each saddle was converged and relaxed down both sides. It gets the lesser of their gains, and lies no lower than either. A converged elastic band also joins its own ends, at its top, and a low one that failed to was run longer, with twice the images. A band can step over a narrow saddle or a gain, or pass through a minimum or a hop that spans the cell, and so may join its ends too low. The search paired only minima whose O lie within 3.5 Å in the perfect film, and tried at most two hops between two O. But the film can shift two O together, so a last stage also allowed pairs whose O lie further apart, and any hop that was guessed to be low. It tried those that were likely to lower the way across, in up to six rounds. The long-range barrier is the top of the lowest way that was found from a site to its own periodic image, over the cell's lowest site, without the zero-point energy. The diffusivity D is that of one defect in equilibrium on the whole periodic network, as the mean of three axes. The search aims at the lowest way in any direction, so D is often that of one channel, which repeats from cell to cell. Rates are from harmonic transition-state theory with quantum modes and no thermal expansion, times Skodje and Truhlar's tunnelling factor for a parabolic barrier. A prefactor is one saddle's rate divided by exp(−barrier/kT), so it includes the zero-point energy, which the barrier leaves out. Every method's rate has r²SCAN's prefactor, in which any other mode within 15 cm⁻¹ of zero counts as 15. The modes are the whole cell's, at the search's settings. A site's share of the time includes its vibrations' free energy, and a rate from the lowest site counts only for that site's share. Only the sites and saddles that matter most were converged at 540 eV, and have their own hybrids and modes. The rest keep the search's energies, moved as those moved on average, though a hybrid can reorder them by a few tenths of an eV. A linear fit of ours, of the hybrids' energies to interatomic distances, then picked any further minima of charge +1 that a hybrid might put under the lowest, and up to three of those were converged too. One was passed over if it lay in another relaxed film, or if its own or a neighbour's undoing showed a gain in r²SCAN, or by that fit one of over half its depth in a hybrid. No value is the fit's. It also picked saddles to converge, where their assumed heights made a hybrid's way across seem too low or too high. A step's free energy is never taken as lower than that of either end. Where unconverged minima more than halved D in that way, the weightiest were converged too. A missed hop would make D too low, and a missed deeper site too high. A real film also has rarer and deeper sites than one cell, and other defects that trap, so fewer defects should move more slowly there. A formation energy has the Fermi level at the same method's conduction edge, with the atoms at rest, counts O from ½O₂ and H from ½H₂, and has Kumagai and Oba's correction for a charge's images, as the mean over the cell's converged structures at that charge. The level is the Fermi level at which the lowest forms that were found at the two charges tie, wherever they lie in the cell. It's counted from that edge, so one in the gap is negative. D at the edge is for the Fermi level at the conduction edge, if the proton freely becomes the cell's lowest hydride or, where that was searched, its lowest hydroxyl beside two trapped electrons, which are assumed not to move. It counts H's own three modes in each. A hydride can in fact hop, which may raise it by several decades where the (+1/−1) level is in the gap, while a lower form at −1 would lower it. In, Ga and Zn count as bonded to O within 2.65, 2.35 and 2.5 Å, and to H within 2.45, 2.2 and 2.25. A bond to O is broken or made if it passes that by 0.15 Å on both sides.", "film's_making": "The film is modelled by 7 cubic, periodic and stoichiometric cells of 161 atoms, with no surface and no hydrogen of their own. A learned potential cooled each from a melt, at 10 K/ps from 1,900 to 700 K, at no pressure. 1 more of this film's cells was dropped for beginning to crystallise. r²SCAN relaxed the cells to zero pressure, though a cube keeps a shear stress of about 1 GPa, and aged them: it put a vacancy (neutral, and +2) or a proton at each O, or a hydride beside each metal atom, relaxed, undid that and relaxed again, and kept any form that was over 0.04 eV lower with no O–O or metal–metal bond. A wider search can still find lower ones. A sputtered or ALD film isn't made so, and its structure may differ.", "known_errors": "In six cells of different compositions, r²SCAN's search went on with more starts at every O and about 70% more hops, but within its limits on which minima it pairs. That moved the barrier by at most 0.04 eV (3%), and D at 300 °C by at most 0.4 of a decade. An anneal by a learned potential, of 32 ps at up to 900 K, then led to a deeper site in two, by 0.12 and 0.18 eV (9 and 15% of the barrier, and about a decade in D), or in all six, by up to 0.5, if changes that span the cell count. In 14 cells the lowest site and the two weightiest saddles were converged again in a cell eight times as large, in r²SCAN at the lower cutoff and with no new search. The heights of 27 saddles moved by 0.12 eV (root mean square; 9% of the mean barrier), and by up to 0.3, while 1 didn't converge. None of those cells was of lowered density. Some of a site's depth in a hybrid may be a gain of the film's that r²SCAN lacks. The remaining tests were of single hops in such films. At the full cutoff and with opposite finite differences, 12 hops' r²SCAN prefactors moved by 0.08 of a decade (root mean square; 20%), but the harmonic approximation itself wasn't tested. At the same structures, 31 r²SCAN barriers differed in VASP by 0.05 eV (root mean square; 6%). Against the RPA at the same structures, 36 barriers of defects with H were on average 12% lower in r²SCAN, and 7 to 8% in HSE06 and DD-PBE0, while HISS's scattered by 12%. For 24 of bare vacancies, the root mean square difference was 5% in HSE06 and DD-PBE0, 10% in r²SCAN and 14% in HISS.", "lab_check": "For H⁺ in crystalline In₂O₃, HSE06's diffusivity at 450 °C was 6 times the measured one, within our bar of 30 times, but its activation energy was 44% (0.21 eV) too high, which misses our bar of 25%. In amorphous InGaZnO₄, HSE06's diffusivity (a geometric mean of eight cells) was off from four measured ones by a factor of 12 (from the logarithms' root mean square), within the bar of 30, being about 12 times too low at 100 °C and 19 times too high at 400. Its activation energy was 54% (0.44 eV) over the slope through those four, which misses the bar of 25%, and the other methods' were 46 to 68% over. The search was widened after the first comparison, in which HSE06 had a factor of 14 and 61%. The four are from one study, by way of a later paper's figure, of films rich in H whose ratio we took to be 1:1:1, and don't lie on one line: deuterium's slope up to 200 °C is 0.89 eV, and H's from 300 °C is 1.29. In crystalline ZnO, where we set no bar as measured slopes disagree, HSE06's diffusivity at 300 °C was about 85 times two measured ones, which traps may lower. Models of films' anneals and transistors' drift that were built on like calculations have missed their tests against measurements.", "cell": {"name": "cell 1", "atoms": "In28 Ga14 Zn28 O91", "side_Å": 12.74, "film's_density_g/cm³": 6.03, "defects_per_cm³": "5e+20"}, "search": "411 relaxations and 390 tried hops (30 of them in the last stage) gave 381 minima and 290 saddles that were kept. Of those, 5 sites and 17 tops were converged at 540 eV and kept, which in r²SCAN at 300 °C have 96% of the defect's time and 66% of the resistance. The main ones are given.", "lowest_sites": [{"site": "O 145 (In2Zn)", "hydrogen": [{"nearest_O_Å": 0.997, "next_O_Å": 1.65, "between_those_O_Å": 2.64, "nearest_O's_metals": "Zn at 2.09 Å (4 O), In at 2.20 Å (6 O), In at 2.20 Å (6 O)", "Bader_charge_e": 0.61}], "film's_change": {"furthest_move": "O by 0.72 Å", "move_over_0.5_Å": "1 O", "bonds_broken": "1 Ga–O and 1 Zn–O", "bonds_made": "1 Zn–O"}, "over_the_lowest_eV": {"r²SCAN": 0.0, "HSE06": 0.03, "DD-PBE0": 0.04, "HISS": 0.13, "HSE06, relaxed": 0.03}, "share_of_the_defect's_time_in_r²SCAN": {"100 °C": "90%", "400 °C": "62%"}}, {"site": "O 145 (In2Zn)", "hydrogen": [{"nearest_O_Å": 0.998, "next_O_Å": 1.64, "between_those_O_Å": 2.64, "nearest_O's_metals": "Zn at 2.09 Å (4 O), In at 2.19 Å (6 O), In at 2.20 Å (6 O)", "Bader_charge_e": 0.61}], "film's_change": {"furthest_move": "O by 0.41 Å"}, "over_the_lowest_eV": {"r²SCAN": 0.05, "HSE06": 0.0, "DD-PBE0": 0.0, "HISS": 0.0, "HSE06, relaxed": 0.0}, "share_of_the_defect's_time_in_r²SCAN": {"100 °C": "9%", "400 °C": "14%"}}], "lowest_way_across_in_r²SCAN": {"steps": 29, "sites": "O 79 (In2Ga2), O 103 (Ga2Zn), O 121 (In2GaZn), O 85 (GaZn3), O 125 (InZn3), O 159 (InGaZn2), O 140 (In2Zn), O 145 (In2Zn), O 127 (In3Zn), O 98 (In2Zn2), O 119 (In2Zn), O 73 (InGaZn), O 115 (InGaZn), O 79 (In2Ga2)"}, "limiting_steps": [{"step": "the proton moves to another O", "top": "a saddle", "sites": ["In2Zn", "In2Zn"], "H_moves_Å": 2.94, "film's_change": {"furthest_move": "Zn by 1.16 Å", "move_over_0.5_Å": "1 Zn", "bonds_broken": "1 Zn–O", "bonds_made": "1 Zn–O"}, "hydrogen": [{"nearest_O_Å": 1.212, "next_O_Å": 1.28, "between_those_O_Å": 2.49, "nearest_O's_metals": "Zn at 2.14 Å (4 O), In at 2.14 Å (6 O), In at 2.28 Å (5 O)", "Bader_charge_e": 0.58}], "atoms_within_3.5_Å_of_the_moving_H_xyz": "H 0.00 0.00 0.00; O 0.88 -0.65 0.53; O -0.89 0.63 -0.68; Zn 0.97 -1.24 -1.53; In 0.61 2.03 -0.94; In -0.44 -2.17 1.26; O 0.59 2.09 1.39; Zn -2.62 -0.11 -0.01; O -1.96 -0.68 1.69; O 1.60 0.51 -2.10; O -0.38 -2.52 -1.03; In -0.62 0.80 2.57; In 3.10 -1.11 0.78", "imaginary_wavenumber_cm⁻¹": 1148, "over_the_lowest_site_eV": {"r²SCAN": 1.37, "HSE06": 1.47, "DD-PBE0": 1.49, "HISS": 1.71, "HSE06, relaxed": 1.46}, "prefactor_from_r²SCAN's_lowest_site_THz": {"100 °C": 8600.0, "200 °C": 2600.0, "300 °C": 1400.0, "400 °C": 910.0}, "share_of_the_network's_resistance_in_r²SCAN": {"100 °C": "23%", "400 °C": "21%"}}, {"step": "the proton moves to another O", "top": "a saddle", "sites": ["In3", "InZn3"], "H_moves_Å": 1.66, "film's_change": {"furthest_move": "O by 0.79 Å", "move_over_0.5_Å": "1 O and 1 Zn", "bonds_broken": "1 In–O", "bonds_made": "1 Zn–O"}, "hydrogen": [{"nearest_O_Å": 1.182, "next_O_Å": 1.3, "between_those_O_Å": 2.4, "nearest_O's_metals": "Zn at 1.99 Å (4 O), Zn at 2.13 Å (5 O), In at 2.21 Å (5 O), Zn at 2.37 Å (4 O)", "Bader_charge_e": 0.6}], "atoms_within_3.5_Å_of_the_moving_H_xyz": "H 0.00 0.00 0.00; O 0.34 0.59 -0.97; O 0.27 -0.60 1.12; In 2.11 0.45 0.34; Zn -0.33 2.38 0.43; In -0.77 -2.40 0.44; Zn 0.40 -0.86 -2.53; O -2.44 -1.22 0.14; O -1.67 1.61 1.56; O 0.51 -2.49 -1.23; O 1.41 2.18 1.25; In -0.67 0.28 2.88; Zn -2.89 0.55 0.45; Zn 0.24 1.88 -2.48; Zn 2.48 -2.21 -1.05", "imaginary_wavenumber_cm⁻¹": 1055, "over_the_lowest_site_eV": {"r²SCAN": 1.35, "HSE06": 1.34, "DD-PBE0": 1.35, "HISS": 1.46, "HSE06, relaxed": 1.33}, "prefactor_from_r²SCAN's_lowest_site_THz": {"100 °C": 3900.0, "200 °C": 1600.0, "300 °C": 920.0, "400 °C": 660.0}, "share_of_the_network's_resistance_in_r²SCAN": {"100 °C": "22%", "400 °C": "9%"}}, {"step": "the proton moves to another O", "top": "a saddle", "sites": ["In2Zn", "In3Zn"], "H_moves_Å": 2.14, "film's_change": {"furthest_move": "O by 0.75 Å", "move_over_0.5_Å": "2 O and 1 Zn", "bonds_broken": "1 In–O, 1 Ga–O and 1 Zn–O", "bonds_made": "1 Zn–O"}, "hydrogen": [{"nearest_O_Å": 1.163, "next_O_Å": 1.28, "between_those_O_Å": 2.37, "nearest_O's_metals": "Zn at 1.90 Å (3 O), In at 2.10 Å (5 O), In at 2.21 Å (6 O)", "Bader_charge_e": 0.6}], "atoms_within_3.5_Å_of_the_moving_H_xyz": "H 0.00 0.00 0.00; O -1.12 0.09 0.30; O 1.10 -0.65 -0.11; In -0.49 -2.01 0.61; In -0.63 1.29 1.96; O 0.53 2.38 0.56; Zn 1.03 -1.05 -2.07; Zn -2.29 0.15 -1.19; O -0.25 -1.15 2.54; O -0.48 -2.24 -1.73; In 0.44 2.30 -1.72; O -1.40 1.45 -2.18; O 1.45 0.72 -2.77; In 3.18 -0.90 0.20", "imaginary_wavenumber_cm⁻¹": 821, "over_the_lowest_site_eV": {"r²SCAN": 1.3, "HSE06": 1.24, "DD-PBE0": 1.25, "HISS": 1.26, "HSE06, relaxed": 1.23}, "prefactor_from_r²SCAN's_lowest_site_THz": {"100 °C": 270.0, "200 °C": 160.0, "300 °C": 110.0, "400 °C": 86.0}, "share_of_the_network's_resistance_in_r²SCAN": {"100 °C": "6%", "400 °C": "6%"}, "sets_the_barrier_in": ["HISS"]}, {"step": "the proton turns on its O", "top": "a saddle", "sites": ["In2Ga2"], "H_moves_Å": 1.84, "film's_change": {"furthest_move": "O by 1.06 Å", "move_over_0.5_Å": "1 O", "bonds_broken": "1 In–O", "bonds_made": "1 Ga–O"}, "hydrogen": [{"nearest_O_Å": 0.97, "next_O_Å": 2.26, "between_those_O_Å": 2.81, "nearest_O's_metals": "Ga at 2.01 Å (5 O), In at 2.35 Å (7 O)", "Bader_charge_e": 0.54}], "atoms_within_3.5_Å_of_the_moving_H_xyz": "H 0.00 0.00 0.00; O 0.32 -0.56 -0.72; Ga 1.24 -1.72 0.64; O -2.24 0.33 0.01; In -1.19 1.73 -1.10; O -0.31 -1.92 1.60; O 2.46 -0.24 0.70; Ga -2.00 -1.25 1.07; O 0.53 1.01 2.34; O 0.94 2.20 -1.24; In 2.33 0.44 -1.41; Ga -0.55 -2.87 -1.45; O -2.11 -2.45 -0.46; O -0.62 0.99 -3.15; O 1.28 -3.01 -0.88; Zn -0.30 -0.38 3.46", "imaginary_wavenumber_cm⁻¹": 178, "over_the_lowest_site_eV": {"r²SCAN": 1.17, "HSE06": 1.21, "DD-PBE0": 1.22, "HISS": 1.33, "HSE06, relaxed": 1.21}, "prefactor_from_r²SCAN's_lowest_site_THz": {"100 °C": 13.0, "200 °C": 15.0, "300 °C": 16.0, "400 °C": 17.0}, "share_of_the_network's_resistance_in_r²SCAN": {"100 °C": "6%", "400 °C": "3%"}, "sets_the_barrier_in": ["HSE06", "DD-PBE0", "HSE06, relaxed"]}, {"step": "the proton moves to another O", "top": "a saddle", "sites": ["InGaZn", "In2Ga2"], "H_moves_Å": 1.75, "film's_change": {"furthest_move": "Ga by 0.71 Å", "move_over_0.5_Å": "2 Ga", "bonds_broken": "1 Ga–O", "bonds_made": "1 Ga–O"}, "hydrogen": [{"nearest_O_Å": 1.175, "next_O_Å": 1.25, "between_those_O_Å": 2.36, "nearest_O's_metals": "Zn at 2.00 Å (4 O), Ga at 2.04 Å (5 O), In at 2.13 Å (6 O)", "Bader_charge_e": 0.59}], "atoms_within_3.5_Å_of_the_moving_H_xyz": "H 0.00 0.00 0.00; O 0.14 -1.10 -0.38; O -0.66 1.06 0.11; Ga -1.83 -0.60 -0.55; Ga -0.21 1.24 1.95; Zn 1.45 -0.49 -1.77; O 0.51 1.13 -2.38; O 0.98 -0.17 2.49; O 2.58 0.76 -0.68; In 1.06 2.48 -0.74; O -1.72 0.15 2.39; In 0.18 -2.94 0.68; In 2.61 0.57 1.44; O 1.38 2.34 1.38; O -2.17 -0.08 -2.30; O -2.18 -2.49 -0.33; Ga -1.22 1.36 -2.92", "imaginary_wavenumber_cm⁻¹": 855, "over_the_lowest_site_eV": {"r²SCAN": 1.2, "HSE06": 1.14, "DD-PBE0": 1.15, "HISS": 1.18, "HSE06, relaxed": 1.14}, "prefactor_from_r²SCAN's_lowest_site_THz": {"100 °C": 150.0, "200 °C": 79.0, "300 °C": 53.0, "400 °C": 41.0}, "share_of_the_network's_resistance_in_r²SCAN": {"100 °C": "2%", "400 °C": "3%"}, "sets_the_barrier_in": ["r²SCAN"]}], "long-range_barrier_eV": {"r²SCAN": 1.2, "HSE06": 1.21, "DD-PBE0": 1.23, "HISS": 1.26, "HSE06, relaxed": 1.21}, "its_range_across_methods": {"eV": 0.05, "percent_of_their_mean": 5}, "that_barrier_plus_the_lowest_site's_formation_energy_eV": {"r²SCAN": -0.08, "HSE06": 0.11, "DD-PBE0": 0.47, "HISS": 0.43, "HSE06, relaxed": 0.15}, "level_(+1/−1)_between_the_lowest_forms,_with_H⁻_alone_at_−1,_from_the_conduction_edge_eV": {"r²SCAN": 1.23, "HSE06": 1.08, "DD-PBE0": 0.72, "HISS": 0.77, "HSE06, relaxed": 1.04}, "that_level_with_the_lower_of_H⁻_and_a_hydroxyl_beside_two_trapped_electrons_eV": {"r²SCAN": 0.88, "HSE06": 0.71, "DD-PBE0": 0.38, "HISS": 0.51, "HSE06, relaxed": 0.67}, "methods_agree_on_that_one's_sign": true, "note_on_it": "In r²SCAN and HSE06 it rests on a shallow trap, whose electrons the band may take in a larger cell.", "diffusivity": {"100 °C": {"log10_of_D_in_cm²/s": {"r²SCAN": -16.3, "HSE06": -16.1, "DD-PBE0": -16.2, "HISS": -16.6, "HSE06, relaxed": -16.1}, "range_in_decades": 0.5, "log10_of_D_at_the_edge": "the same", "proton's_over_deuteron's_in_r²SCAN": 2.8}, "200 °C": {"log10_of_D_in_cm²/s": {"r²SCAN": -12.9, "HSE06": -12.9, "DD-PBE0": -13.0, "HISS": -13.4, "HSE06, relaxed": -12.8}, "range_in_decades": 0.5, "log10_of_D_at_the_edge": "the same", "proton's_over_deuteron's_in_r²SCAN": 2.2}, "300 °C": {"log10_of_D_in_cm²/s": {"r²SCAN": -10.7, "HSE06": -10.8, "DD-PBE0": -10.8, "HISS": -11.3, "HSE06, relaxed": -10.7}, "range_in_decades": 0.5, "log10_of_D_at_the_edge": "the same", "proton's_over_deuteron's_in_r²SCAN": 1.9}, "400 °C": {"log10_of_D_in_cm²/s": {"r²SCAN": -9.2, "HSE06": -9.3, "DD-PBE0": -9.4, "HISS": -9.8, "HSE06, relaxed": -9.3}, "range_in_decades": 0.5, "log10_of_D_at_the_edge": "the same", "proton's_over_deuteron's_in_r²SCAN": 1.7}}, "Arrhenius_fit_of_D": {"activation_energy_eV": {"r²SCAN": 1.17, "HSE06": 1.14, "DD-PBE0": 1.14, "HISS": 1.13, "HSE06, relaxed": 1.13}, "log10_of_D0_in_cm²/s": {"r²SCAN": -0.4, "HSE06": -0.8, "DD-PBE0": -0.8, "HISS": -1.3, "HSE06, relaxed": -0.8}}, "notes": ["The defect was undone at 71 minima of charge +1, and the film gained under 0.05 eV at each.", "The last stage ended with some hops still worth trying."], "run_times": ["rough r²SCAN relaxations of a search, in our DFT code, 66 runs (161 atoms): 7 to 22 s each on one H200.", "rough r²SCAN searches for saddles, from guesses or nudged elastic bands, with their descents, in our DFT code, 113 runs (162 atoms): 22 to 136 s each on one H200.", "rough r²SCAN searches for saddles, from guesses or nudged elastic bands, with their descents, in our DFT code, 7 runs (162 atoms): 54 to 100 s each on one H100.", "rough r²SCAN relaxations of a search, in our DFT code, 7 runs (161 atoms): 11 to 14 s each on one H100.", "rough r²SCAN searches for saddles, from guesses or nudged elastic bands, with their descents, in our DFT code, 30 runs (162 atoms): 67 to 877 s each on 8 vCPUs (AMD EPYC, Intel Xeon).", "rough r²SCAN relaxations of a search, in our DFT code, 4 runs (161 atoms): 24 to 93 s each on 8 vCPUs (AMD EPYC, Intel Xeon).", "r²SCAN relaxation and single point, in our DFT code, 5 runs (162 atoms): 13 to 27 s each on one H200.", "single points in HSE06, DD-PBE0, HISS, with the search for lower states, in our DFT code, 16 runs (162 atoms): 36 to 58 s each on one H200.", "HSE06 relaxation and single point, in our DFT code, 4 runs (162 atoms): 25 to 30 s each on one H200.", "the whole cell's rough r²SCAN force constants, by finite differences, in our DFT code, 17 runs (162 atoms): 114 to 177 s each on one H200.", "HSE06 relaxation and single point, in our DFT code (162 atoms): 26 s on one H100.", "r²SCAN saddle search and single point, in our DFT code, 10 runs (162 atoms): 13 to 21 s each on one H200.", "HSE06 saddle search and single point, in our DFT code, 12 runs (162 atoms): 25 to 37 s each on one H200.", "r²SCAN saddle search and single point, in our DFT code, 2 runs (162 atoms): 15 to 20 s each on one H100.", "single points in HSE06, DD-PBE0, HISS, with the search for lower states, in our DFT code, 6 runs (162 atoms): 42 to 53 s each on one H100.", "the molecule H₂ in each method, in our DFT code (2 atoms): 104 s on one H200.", "r²SCAN saddle search and single point, in our DFT code, 5 runs (162 atoms): 185 to 321 s each on 8 vCPUs (AMD EPYC, Intel Xeon).", "HSE06 saddle search and single point, in our DFT code, 5 runs (162 atoms): 28 to 55 s each on one H100.", "the whole cell's rough r²SCAN force constants, by finite differences, in our DFT code, 5 runs (162 atoms): 126 to 169 s each on one H100."]}